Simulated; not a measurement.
{"formula": "K2NaScI6", "space_group": "R3", "property": "Bader charges", "method": {"name": "r²SCAN+rVV10, with Bader's analysis of the density", "program": "our DFT code", "known_error": "In our tests on over 100 crystals, our DFT code's and VASP's mean charges of an element differed by 0.01 e in the median, and by about 0.3 e at most, in perchlorates, where our DFT code's match a calculation with all the electrons."}, "notes": ["A Bader charge is not an oxidation state: in a salt it's usually smaller, and in an alloy it also counts how the atoms share the space.", "Our own script averages the atoms' charges, and gives any maximum of the density on a bond between two like atoms of a non-metal or metalloid to those atoms.", "The values leave out spin–orbit coupling.", "The remaining notes are on the crystal's structure and ground state.", "The gap of a halide in r²SCAN+rVV10 is typically 25 to 35% too narrow, by our tests.", "With spin–orbit coupling a gap in r²SCAN+rVV10 is usually too narrow, so it needn't be nearer the real one than the gap without."], "values": {"mean_charges_e": {"K": 0.85, "Na": 0.86, "Sc": 1.83, "I": -0.73}, "mean_basin_volumes_Å3": {"K": 24.2, "Na": 9.9, "Sc": 11.4, "I": 54.2}}, "structure": {"cell": {"a": 8.297, "c": 20.022}, "sites": [["K", "3a", 0, 0, 0], ["K", "3a", 0, 0, 0.491], ["Na", "3a", 0, 0, 0.2193], ["Sc", "3a", 0, 0, 0.716], ["I", "9b", 0.017, 0.4215, 0.4639], ["I", "9b", 0.0866, 0.7304, 0.2989]], "relaxed_in": "r²SCAN+rVV10", "starting_structure": "a calculated one from the Alexandria database"}, "ground_state": {"method": "r²SCAN+rVV10", "program": "our DFT code", "energy_above_hull_meV_per_atom": 28, "magnetic_order": "none"}, "run_times": {"this_property": ["Our DFT code, r²SCAN+rVV10 single point with Bader charges (10 atoms, 98 k-points): 48 s on 4 vCPUs (Intel Xeon)."]}}